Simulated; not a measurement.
{"formula": "TiRh3Ge2", "space_group": "P6_3/mmc", "property": "plasma frequency and Fermi velocity", "method": {"name": "r²SCAN", "program": "The DFT code and BoltzTraP2 26.3.1", "known_error": "In our tests on 28 metals, its plasma frequencies missed the measured ones by 13% in the median and were mostly too high, most of all in the magnets Fe and FeSn, at 1.7 and 2.6 times the measured."}, "notes": ["BoltzTraP2 interpolated the bands from 260 irreducible k-points. The sums over the Fermi surface are at 300 K, without spin–orbit coupling. The plasma frequency is Drude's, unscreened. All electrons are taken to have one mean free path λ, which isn't calculated. Correlations that make electrons heavier are left out."], "structure": {"cell": {"a": 4.192, "c": 11.406}, "sites": [["Ti", "2b", 0, 0, 0.25], ["Rh", "2a", 0, 0, 0], ["Rh", "4f", "1/3", "2/3", 0.1295], ["Ge", "4f", "1/3", "2/3", 0.5979]], "relaxed_in": "r²SCAN", "starting_structure": "a calculated one from the Alexandria database"}, "values": {"plasma_frequency_eV": 3.25, "rms_fermi_velocity_1e5_m_per_s": 3.74, "resistivity_times_mean_free_path_1e-16_ohm_m2": 19.2, "lowest_plasma_frequency_eV": 1.93, "highest_plasma_frequency_eV": 3.74, "resistivity_times_mean_free_path_along_best_axis_1e-16_ohm_m2": 15.1, "resistivity_times_mean_free_path_along_worst_axis_1e-16_ohm_m2": 41.4}, "ground_state": {"method": "r²SCAN", "program": "dft", "energy_above_hull_meV_per_atom": 52, "magnetic_order": "none"}, "notes_on_the_results": {"notes": ["The plasma frequency is 3.74 eV in the ab plane and 1.93 along c, with a root mean square of 3.25. On their own k-mesh, these sums have 0.42 states per eV and atom at the Fermi level.", "The resistivity times λ is 15.1 × 10⁻¹⁶ Ω m² in the ab plane and 41.4 along c, with a harmonic mean of 19.2."]}, "run_times": {"this_property": ["r²SCAN single point with band energies (12 atoms, 400 k-points, bands at 48 k-points): 17 s on 4 vCPUs (Intel Xeon).", "r²SCAN single point with band energies, 4 runs (12 atoms, 400 k-points): from 8 s (bands at 120 k-points) to 19 s (bands at 320 k-points) on 16 vCPUs (AMD EPYC), summing to 52 s.", "BoltzTraP2, band interpolation and Boltzmann transport, 3 runs (12 atoms, 8 bands): from 4 s (48 irreducible k-points) to 5 s (260 irreducible k-points) on 4 vCPUs (AMD EPYC), summing to 13 s.", "Together these used 16 vCPU-minutes."]}}